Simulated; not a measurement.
{"formula": "Eu3Fe5O12", "space_group": "Ia-3d", "property": "the elastic constants, and the bulk, shear and Young's moduli, in a hybrid", "method": {"name": "small strains in a hybrid, starting from the crystal as relaxed in B3LYP", "program": "dft", "run_in": "B3LYP", "as_run": ["The DFT code strained the relaxed crystal in B3LYP. Its stresses aren't corrected for its coarse k-mesh, since we make no such correction for a magnetic insulator."], "in_general": "The crystal is strained slightly along each independent direction, in the hybrid that relaxed it and its own magnetic order. Each cell's atoms are relaxed on a coarse k-mesh, and r²SCAN's change of stress on a fine one corrects for that, except in a magnetic or correlated insulator, or where a strain nearly closes r²SCAN's gap. The moduli are Hill's means at 0 K. The DFT code relaxes the crystal and each strained cell's atoms, and gives the stresses. Our own scripts combine them and fit the constants."}, "notes": ["The DFT code strained the relaxed crystal in B3LYP. Its stresses aren't corrected for its coarse k-mesh, since we make no such correction for a magnetic insulator."], "values": {"bulk_modulus_in_GPa": 150, "shear_modulus_in_GPa": 75, "Young's_modulus_in_GPa": 192}, "structure": {"cell": {"a": 12.593}, "sites": [["Eu", "24c", 0.125, 0, 0.25], ["Fe", "16a", 0, 0, 0], ["Fe", "24d", 0.375, 0, 0.25], ["O", "96h", 0.0281, 0.0538, 0.6503]], "relaxed_in": "B3LYP", "starting_structure": "a measured one from the Crystallography Open Database"}, "notes_on_the_results": {"notes": ["Elastic constants in GPa (atoms relaxed under strains of about 1%): C₁₁ = 252, C₁₂ = 98.6, C₄₄ = 73.5.", "A polycrystal, by Hill's mean: bulk modulus 150 GPa, shear modulus 74.7 GPa, Young's modulus 192 GPa, Poisson's ratio 0.29."]}, "run_times": {"this_calculation": ["B3LYP relaxation in a fixed cell for the elastic constants, 3 runs (80 atoms, 2×2×2 k-mesh, spin-polarised): from 2.6 min (3 steps) to 14 min (4 steps) on 32 vCPUs, summing to 25 min."]}}